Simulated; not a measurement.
{"formula": "Ca2Mg3Au2Ga", "space_group": "Cm", "property": "optical response and colour of a metal", "method": {"name": "r²SCAN", "program": "dft", "known_error": "In our tests on 21 metals, its reflectance near 633 nm missed the measured one by 4 percentage points in the median, but by 19 to 28 in copper, TiN and AuAl₂, and in an earlier test by 38 in VN."}, "notes": ["The spectrum is that of independent particles, without local fields or spin–orbit coupling. The free electrons' damping isn't calculated, but taken as 0.1 eV. The transitions between bands are smeared by 0.1 eV, and their lifetimes, which would smooth peaks and dips, are left out.", "A reflectance is a flat surface's at normal incidence, and the colour is that of its mirror reflection in daylight. They and ε are means over polarisations. The film is free-standing and has that mean ε, and the sunlight is AM1.5G. The sphere is far smaller than the wavelength, and a value for a range is a mean over photon energy. The dip is the lowest clear local minimum from 390 to 750 nm, and its place is only rough.", "r²SCAN puts the filled d bands of Au too high, so any transitions from them begin too low, in a true metal by some tenths of an eV.", "The lowest plasmon is taken as the first energy at which ε₁ rises through zero with an ε₂ under 2, or under 5 if that zero is sharp. The strongest peak of energy loss can lie far higher. Over 8 eV ε₁ often grazes zero, so the plasmon can be many eV wide, and another zero could have counted. Its energy hasn't been tested against measurement."], "structure": {"cell": {"a": 10.517, "b": 4.326, "c": 7.986, "beta": 91.17}, "sites": [["Ca", "2a", 0, 0, 0], ["Ca", "2a", 0.1205, 0, 0.5256], ["Mg", "2a", 0.4062, 0, 0.3152], ["Mg", "2a", 0.4073, 0, 0.707], ["Mg", "2a", 0.713, 0, 0.2001], ["Au", "2a", 0.2843, 0, 0.0036], ["Au", "2a", 0.8317, 0, 0.5169], ["Ga", "2a", 0.7045, 0, 0.816]], "relaxed_in": "r²SCAN", "starting_structure": "a calculated one from the Open Quantum Materials Database"}, "values": {"unscreened_plasma_energy_of_free_electrons_eV": 4.27, "least_unscreened_plasma_energy_over_polarisations_eV": 3.4, "polarisation_of_plasmon_and_onset": "in the direction in which the crystal conducts best", "lowest_plasmon_eV": 10.69, "interband_onset_eV": null, "reflectance_percent": {"450 nm": 61, "550 nm": 61, "633 nm": 59, "650 nm": 60}, "permittivity_at_633_nm": {"ε1": -7.0, "ε2": 15}, "dip_in_reflectance": {"wavelength_nm": 620, "reflectance_percent": 59}, "interband_ε2": {"0.5 eV": 97, "0.75 eV": 53, "1 eV": 39, "1.25 eV": 23, "1.5 eV": 16, "2 eV": 15, "3 eV": 9.1, "5 eV": 3.1}, "plasmonic_quality_−ε1/ε2_at_633_nm": 0.45, "colour_CIELAB": {"L*": 82, "a*": -1, "b*": -1, "C*": 1}, "sunlight_absorbed_by_an_opaque_piece_percent": 32, "daylight_through_a_10_nm_film_percent": 28, "width_of_hyperbolic_range_eV": 0.0, "absorption_of_a_small_sphere_in_water_um2_per_um3": {"400 to 700 nm": 19, "700 to 1350 nm": 5.2}, "mean_interband_ε2_from_800_to_2500_nm": 40}, "ground_state": {"method": "r²SCAN", "program": "dft", "energy_above_hull_meV_per_atom": 52, "magnetic_order": "none"}, "notes_on_the_results": {"notes": ["The free electrons' plasma energy is 4.27 eV (5.1 along b, 4.2 at 15° from c and 3.4 at 16° from a). The plasmon is given for light polarised in the direction in which the crystal conducts best. With the transitions between bands, the lowest plasmon lies at 10.69 eV, where that polarisation's ε₁ rises through zero and ε₂, with the free electrons' part, is 0.80.", "Up to 8 eV, the mean ε₂ of the transitions between bands has a local peak of 3.9 at 5.4 eV. For light polarised in the direction in which the crystal conducts best, the ε₂ of the transitions between bands is already over 1 at 0.3 eV, the lowest energy that is looked at, so no onset is given. A clear window, in which it stays under 1 just above the plasmon, is looked for only where the plasmon lies under 5 eV.", "At 633 nm, by axis, ε is −10 + 17i along b, −8.1 + 17i at 34° from c and −2.6 + 12i at 35° from a. Depending on the polarisation, the reflectance runs from 51 to 65%, a contrast of 14 points.", "Between 0.5 and 5 eV, a small sphere of it in water absorbs with its most prominent peak at 4.28 eV, where its cross-section for each volume is 143 μm² per μm³ and ε is −2.9 + 2.8i for the polarisation that absorbs most. The sphere's plasmon needs ε₁ near −3.5 and a small ε₂.", "From 4.90 eV to 5.56 eV, ε₁ is negative for one polarisation and positive for another. But to count as hyperbolic it has to be larger in size than ε₂ in both, and no such range is 0.05 eV wide. Within that stretch it comes nearest at 5.12 eV, where ε is −1.4 + 3.7i perpendicular to the ab plane and 0.63 + 3.1i along a."]}, "run_times": {"this_property": ["r²SCAN single point with independent-particle optics (8 atoms, 320 k-points, 80-point k-mesh for the optics, 114 bands, k·p interpolation between the k-points): 2.2 min on 4 vCPUs (AMD EPYC)."]}}